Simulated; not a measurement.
{"molecule": "WO2(NEtMe)2", "what": "The cross section and rate for the ionisation of bis(ethylmethylamido)dioxotungsten by electrons, with its polarisability, in the gas", "formula": "C6H16N2O2W", "ligands": {"NEtMe": "ethylmethylamido"}, "about": "Each species is calculated as one molecule in vacuum, in its lowest form found. Molecules are chosen to fill series, and some have never been made.", "series": ["The ions of WO2X2, in the gas"], "method": {"structure": "The lowest form found of the neutral, a singlet, from starts that the learned potential OrbMol-v2 proposed. It was relaxed in ωB97X-D3(BJ), in PySCF.", "cross_section": "The binary-encounter-Bethe (BEB) model of Kim and Rudd (Phys. Rev. A 50, 3954), a formula with no fitted constant, on the binding and kinetic energies of Hartree–Fock orbitals from PySCF 2.15.1. Those are in def2-TZVP. The level with the largest share (99%) of the orbital that ωB97X-D3(BJ)'s ion lacks is moved to ωB97M-V's vertical ionisation energy, as is any that lies above that, and the others keep Hartree–Fock's energies, which are often too deep. The rates depend strongly on those levels, so they're rougher than the peak. It's the total over all the ions that a collision gives, but leaves out excitation followed by autoionisation. Orbitals of like energies are listed together. Atoms beyond Ne have that basis uncontracted, and SBKJC core potentials, after Huo and Kim (Chem. Phys. Lett. 319, 576). Ionisation from those cores is left out.", "on_G₀W₀'s_levels": "The same sum, on ωB97X-D3(BJ)'s orbitals in that basis, with their binding energies from PySCF's G₀W₀ (density-fitted, by analytic continuation), and with no level moved. Each estimates a band of the photoelectron spectrum, without spin–orbit coupling, though beyond about 20 eV a real band often breaks up into satellites. Levels that DFT puts deeper than 40 eV only keep DFT's energies, and are marked so. A level's make-up is Löwdin's, in the free atoms' orbitals.", "dipole_and_polarisability": "ωB97M-V without its VV10 term, in PySCF, with all electrons in x2c-TZVPPall and diffuse functions. The polarisability is the electronic part alone, from the dipole in small static fields."}, "checks_against_measurements": ["On 1 measured peak cross section of a transition metal's compound, BEB on Hartree–Fock's levels is off by 0.30 Å² (2.0%), but that is too few to judge. BEB on G₀W₀'s levels is off by 9.7%.", "The rates, and the cross sections away from the peak, aren't checked.", "On 23 measured first photoelectron bands of transition metals' compounds (mostly closed shells), G₀W₀ is off by a mean of 0.25 eV (2.6%) and at most 0.7 eV, which passes the limit of 5% that was set beforehand. Their deeper levels aren't checked.", "On 16 measured polarisabilities (of hydrides, halides, three metallocenes and OsO4), ωB97M-V is off by a mean of 0.31 Å³ (3.6%), which passes the limit of 6% that was set beforehand, as do its trends. It had no case like this one, so this counts as unchecked."], "doubts": ["Some of these results are doubtful; see the notes after them."], "vertical_ionisation_energy_eV": {"ωB97M-V": 8.32, "PBE0-D3(BJ)": 8.02, "r²SCAN-D4": 7.82, "B2GP-PLYP-D3(BJ)": 8.24}, "Hartree–Fock_orbitals_[binding_eV,kinetic_eV,electrons]": [[9.7, 45.8, 2, "moved to the ionisation energy"], [11.0, 43.2, 2], [12.2, 55.8, 4], [13.2, 36.7, 2], [13.6, 38.4, 2], [13.8, 48.7, 4], [14.0, 37.0, 4], [14.5, 34.6, 4], [14.9, 53.6, 2], [15.3, 32.0, 4], [15.6, 39.0, 2], [15.8, 33.7, 2], [15.9, 44.8, 2], [16.8, 30.9, 4], [17.7, 30.2, 4], [18.3, 29.0, 4], [22.3, 37.7, 4], [25.0, 37.8, 4], [27.8, 37.4, 4], [32.8, 81.9, 2], [32.9, 50.5, 4], [33.7, 72.9, 2], [56.6, 49.6, 6], [96.7, 36.8, 2], [306.3, 436.0, 12], [423.7, 601.9, 4], [559.1, 794.6, 4]], "BEB_cross_section_Å²": {"10 eV": 0.276, "12 eV": 0.685, "15 eV": 2.14, "20 eV": 7.22, "30 eV": 15.6, "50 eV": 23.3, "70 eV": 25.5, "100 eV": 25.5, "200 eV": 20.9, "500 eV": 12.6, "1000 eV": 7.7}, "its_peak": {"eV": 82, "Å²": 25.8}, "BEB_rate_coefficient_for_Maxwellian_electrons_m³_per_s": {"kT = 2 eV": {"value": 4.7e-16, "with_the_methods'_highest_and_lowest_ionisation_energies": [4.7e-16, 5.8e-16]}, "kT = 3 eV": {"value": 3.7e-15, "with_the_methods'_highest_and_lowest_ionisation_energies": [3.7e-15, 4.2e-15]}, "kT = 5 eV": {"value": 2.6e-14, "with_the_methods'_highest_and_lowest_ionisation_energies": [2.6e-14, 2.8e-14]}, "kT = 10 eV": {"value": 1.5e-13, "with_the_methods'_highest_and_lowest_ionisation_energies": [1.5e-13, 1.6e-13]}}, "on_G₀W₀'s_levels": {"G₀W₀_levels_[binding_eV,kinetic_eV,electrons,make-up]": [[8.5, 47.8, 2, "71% N 2p"], [9.7, 46.2, 2, "47% N 2p, 23% O 2p"], [10.4, 64.2, 2, "96% O 2p"], [10.8, 52.7, 2, "57% O 2p, 20% N 2p"], [11.9, 54.6, 2, "57% O 2p"], [12.2, 39.3, 2, "33% C 2p, 30% H 1s"], [12.3, 49.0, 2, "48% O 2p, 20% W 5d"], [12.6, 37.5, 2, "36% C 2p, 33% H 1s"], [12.7, 56.0, 2, "52% O 2p"], [12.9, 36.9, 4, "40% C 2p, 30% H 1s"], [13.4, 36.2, 4, "52% C 2p, 24% H 1s"], [13.6, 43.8, 2, "34% O 2p, 32% C 2p"], [14.3, 31.9, 4, "54% C 2p, 30% H 1s"], [14.5, 34.6, 4, "46% C 2p, 22% H 1s"], [15.3, 31.2, 4, "52% C 2p, 20% H 1s"], [16.2, 31.1, 4, "50% C 2p, 22% N 2p"], [16.7, 29.1, 4, "49% C 2p, 21% H 1s"], [19.8, 38.7, 4, "31% H 1s, 24% C 2s"], [22.1, 38.8, 4, "37% C 2s, 30% H 1s"], [24.3, 38.5, 4, "53% C 2s, 26% H 1s"], [26.9, 83.8, 2, "83% O 2s"], [27.4, 74.2, 2, "62% O 2s"], [27.8, 47.9, 2, "42% N 2s, 28% C 2s"], [28.0, 53.7, 2, "33% N 2s, 20% C 2s"], [50.4, 49.5, 6, "95% W 5p", "DFT's"], [86.0, 37.2, 2, "96% W 5s", "DFT's"], [280.3, 435.5, 12, "99% C 1s", "DFT's"], [392.5, 601.4, 4, "100% N 1s", "DFT's"], [522.5, 793.9, 4, "100% O 1s", "DFT's"]], "BEB_cross_section_Å²": {"10 eV": 0.256, "12 eV": 1.01, "15 eV": 3.72, "20 eV": 10.2, "30 eV": 19.9, "50 eV": 28.1, "70 eV": 30.1, "100 eV": 29.7, "200 eV": 24.0, "500 eV": 14.3, "1000 eV": 8.7}, "its_peak": {"eV": 78, "Å²": 30.2}, "BEB_rate_coefficient_for_Maxwellian_electrons_m³_per_s": {"kT = 2 eV": 6.7e-16, "kT = 3 eV": 5.5e-15, "kT = 5 eV": 3.7e-14, "kT = 10 eV": 2e-13}, "agreement": "Its first level, at 8.53 eV, is 3% above ωB97M-V's vertical ionisation energy. Its peak is 17% above that on Hartree–Fock's levels, and its rate at kT = 3 eV is 46% above theirs."}, "in_ωB97M-V": {"dipole_moment_D": 5.05, "mean_polarisability_Å³": 20.7}, "atoms_in_ωB97X-D3(BJ)_Å": "W 0.000 0.000 0.000; O 1.601 -0.158 0.602; O -0.394 1.552 -0.611; C -0.271 -0.745 3.746; C -0.811 -1.391 2.473; N -1.208 -0.413 1.457; C -2.494 0.230 1.681; H -1.019 -0.088 4.215; H 0.010 -1.516 4.481; H 0.622 -0.146 3.513; H -0.038 -2.050 2.046; H -1.680 -2.037 2.696; H -3.312 -0.514 1.666; H -2.520 0.749 2.655; H -2.688 0.976 0.898; C -0.481 -3.729 -0.923; C 0.440 -2.598 -1.380; N -0.222 -1.294 -1.428; C -1.147 -1.107 -2.537; H -0.882 -3.520 0.082; H 0.069 -4.682 -0.884; H -1.333 -3.862 -1.607; H 1.303 -2.521 -0.700; H 0.848 -2.821 -2.383; H -0.642 -1.324 -3.495; H -1.498 -0.066 -2.564; H -2.029 -1.766 -2.456", "notes_on_the_results": {"doubts": ["In the reference determinant of B2GP-PLYP-D3(BJ), WO2(NEtMe)2⁺ at the neutral's structure is a mixture of spins (⟨S²⟩ is 0.93, against 0.75 for a pure doublet), which makes B2GP-PLYP-D3(BJ) less sure."]}, "run_times": ["ωB97X-D3(BJ) relaxations of a neutral species, with its vibrations, and its single points in four functionals and with spin–orbit coupling, and its ions at that structure, its Hartree–Fock orbitals and its dipole in small fields, in PySCF (27 atoms): 2,119 s on 16 vCPUs (AMD EPYC).", "ωB97X-D3(BJ) single points of a neutral and its cation, with the neutral's Hartree–Fock orbitals and G0W0 levels, in PySCF (27 atoms): 346 s on 16 vCPUs (AMD EPYC)."]}